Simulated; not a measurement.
{"material": "amorphous SiO₂/largely crystalline HfO₂ with an oxide layer of 50% Lu and 50% Nb, at 3.6×10¹⁴ cations/cm²", "family": "thinner and thicker dipole layers between amorphous silica and largely crystalline hafnia", "design": {"dopant": "Lu", "codopant": "Nb", "share": 50, "cations": 4}, "added_cations_1e14_per_cm2": {"Lu": 1.81, "Nb": 1.81}, "method": "Learned potentials made this structure. NEP89 quenched the two films, and PET-MAD relaxed them, and then, with every mass set to 25 u, melted the middle of the stack at 5000 K, held it at 3200 K for 4.5 ps, cooled it to 1400 K in 9 ps and then to 100 K, and relaxed it. r²SCAN at 500 eV (PAW, Γ point, dipole correction) then relaxed it for up to 12 steps, towards 0.12 eV/Å. Atoms tagged 0 stayed where the potentials put them, and those tagged 2 moved as one body. The undoped stacks' and crystalline oxides' values were calculated beforehand in the DFT code, with the same PAW files. A threshold shift is the vacuum step of a blank, which is the same stack with a layer of HfO₂, less this stack's. The blank's layer has as many cations as this one. What HSE06 adds to the blank is taken from a blank with eight. No cell was tested for whether bonds still join the silica to the hafnia.", "check_against_measurements": "At this dose the method failed its check. With La, Al and Y, mean shifts from the blank were 0.165 V off, where predicting no shift gives 0.166, though the three came out in the measured order. From the stack with no layer, which wasn't the check's zero, they were 0.05 V off. The measured values were interpolated or scaled from other doses, and the other elements and quantities are unchecked at this one. No measured shift was compared for Lu. No measured shift was compared for Nb.", "limits": "There is no silicon channel, gate metal or fixed charge, and the layer was put at the interface by hand. The potentials have no explicit long-range electrostatics. PET-MAD's energies favour large dipoles more than r²SCAN's do, so it probably exaggerates differences between layers. The slab's free faces can set its gap. The melt's height is fixed by an assumed volume for each oxide, which the added thickness mostly repeats.", "note": "This is one small glass. Its step scatters from glass to glass by 0.6 to 1.2 V, depending on the layer, so only the mean of many is a prediction. A state's shares are as the DFT code divides it among the atoms, and another division would give other shares.", "zero_of_the_shifts": "The blank only adds HfO₂ to HfO₂, which should shift nothing, yet its vacuum step lies 0.21 ± 0.05 V from that of the stack with no layer, for an unknown cause. So the zero of these shifts is unsure by about that much, and those from the blank were mostly more negative than the measured ones. This layer's mean shift is negative from the blank and positive from the stack with no layer, so the calculation doesn't show which way it moves a threshold.", "threshold_shift_of_all_cells_V": {"mean": -0.045, "standard_error": 0.076, "cells": 127, "mean_from_the_stack_with_no_layer": 0.175}, "r2SCAN": {"vacuum_step_hafnia_less_silica_eV": -0.127, "slab_gap_eV": 3.636, "highest_filled_state_shares": {"O": 0.96, "Si": 0.0, "Hf": 0.04, "Nb": 0.0, "Lu": 0.0}, "lowest_empty_state_shares": {"O": 0.34, "Si": 0.0, "Hf": 0.15, "Nb": 0.49, "Lu": 0.02}, "threshold_shift_V": -1.249, "largest_force_left_eV_per_angstrom": 0.12, "dopants": {"Lu": {"effective_coordination_number": 4.92, "oxygen_bond_angstrom": 2.211, "share_of_its_oxygens_on_Si": 0.36, "share_of_its_oxygens_on_Hf": 0.82}, "Nb": {"effective_coordination_number": 4.75, "oxygen_bond_angstrom": 1.935, "share_of_its_oxygens_on_Si": 0.27, "share_of_its_oxygens_on_Hf": 0.82}}, "Si_O_Si_bridges": 44, "oxygens_on_one_Si": 8, "O_O_bonds": 0}, "structure_from_the_learned_potentials": {"cell_angstrom": [10.5, 10.5, 28.0], "elements": "O O O O Si O O Si O O O Si O O Si O O Si O O O O O O O O O O Si O Si O Si O O Si O Si O O O O Si O Si O O Si O O Si Si Si O O Si O O O O O Si Si O Si Si O Si Si Si O O O O O O O O O O Hf Hf Hf Hf Hf O Hf O O Hf Hf O O O O O O O O Hf O O O Hf Hf O Hf O O Hf Hf O Hf O O Hf O O O O O O Hf O O Hf Hf Hf O O Hf Hf Hf O Hf O O O O O O O O O O O Nb Nb O O Lu O Lu O O O", "tags": "010000101011000010001100101101100111011101101010101010001111111000110110212121212221211122121222221122121221111222212111122112112111222211111221111111111111", "positions_angstrom": [[1.927, 1.31, 7.729], [5.184, 8.413, 12.039], [3.949, 4.829, 5.958], [0.362, 1.265, 5.608], [1.901, 1.433, 6.096], [4.692, 8.739, 5.474], [7.601, 0.97, 14.124], [2.369, 4.428, 6.088], [1.246, 1.074, 12.885], [0.579, 6.617, 7.532], [7.796, 3.526, 13.549], [5.513, 5.083, 11.889], [9.398, 4.539, 7.309], [5.057, 4.369, 8.159], [8.849, 8.543, 6.154], [2.846, 0.21, 5.582], [0.226, 9.051, 11.952], [0.757, 1.27, 8.846], [10.086, 7.746, 5.432], [2.122, 8.178, 5.953], [8.807, 9.379, 10.074], [8.817, 4.788, 11.538], [7.41, 8.107, 5.521], [7.438, 3.297, 8.534], [5.386, 2.439, 9.816], [5.612, 6.641, 6.768], [4.706, 7.881, 9.547], [2.615, 7.986, 11.22], [5.364, 5.053, 6.728], [0.051, 3.328, 12.625], [3.94, 2.511, 12.723], [6.166, 9.104, 7.592], [8.04, 3.655, 7.057], [2.498, 3.253, 12.393], [0.136, 4.944, 9.62], [9.331, 8.091, 9.252], [9.86, 1.13, 8.041], [9.964, 10.11, 10.973], [4.004, 1.306, 11.622], [1.01, 2.323, 10.227], [2.357, 2.89, 5.534], [8.726, 6.747, 9.937], [9.139, 4.052, 12.935], [6.804, 4.389, 6.247], [1.181, 2.372, 11.89], [1.598, 4.3, 7.544], [9.165, 0.689, 11.886], [5.981, 8.136, 6.284], [6.586, 0.918, 11.657], [1.528, 5.65, 5.333], [5.316, 1.12, 10.704], [9.491, 1.085, 6.454], [6.071, 3.764, 9.275], [8.904, 10.156, 6.002], [3.611, 9.394, 7.78], [0.962, 7.053, 6.014], [4.255, 1.823, 14.145], [0.418, 6.414, 11.691], [0.433, 7.928, 9.639], [0.613, 0.015, 9.886], [6.317, 4.785, 10.504], [7.723, 0.335, 12.626], [4.195, 7.598, 11.061], [8.875, 8.168, 7.728], [4.966, 9.235, 8.671], [0.256, 5.11, 8.047], [4.249, 6.019, 11.448], [9.742, 5.743, 10.688], [3.306, 9.262, 6.18], [1.028, 7.889, 11.165], [5.186, 10.422, 9.678], [8.444, 2.309, 6.234], [2.491, 6.586, 22.605], [2.327, 10.468, 18.824], [2.487, 1.337, 22.608], [6.14, 5.404, 19.054], [5.988, 9.026, 22.663], [5.018, 3.674, 12.479], [4.236, 1.376, 20.653], [6.059, 7.829, 18.766], [9.489, 5.215, 21.133], [4.239, 2.63, 22.237], [0.74, 7.878, 22.235], [0.516, 9.703, 18.029], [7.738, 7.879, 22.235], [9.829, 8.052, 18.537], [0.655, 6.42, 18.514], [9.464, 0.219, 18.895], [7.738, 1.379, 20.652], [0.739, 2.628, 22.236], [7.712, 1.324, 18.535], [2.489, 9.027, 22.667], [0.055, 10.407, 16.087], [0.74, 4.1, 20.847], [0.735, 1.378, 20.651], [2.489, 3.778, 22.665], [9.488, 6.583, 22.605], [7.736, 6.629, 20.65], [1.314, 7.484, 14.179], [2.693, 7.853, 15.528], [5.987, 6.586, 22.605], [9.489, 3.774, 22.658], [4.205, 7.991, 17.113], [2.491, 10.465, 21.138], [7.924, 6.979, 18.459], [5.988, 1.337, 22.608], [5.989, 5.215, 21.134], [4.687, 0.63, 16.73], [7.309, 0.557, 16.681], [6.439, 4.034, 17.599], [7.472, 5.214, 14.775], [7.738, 9.352, 20.847], [5.989, 10.466, 21.138], [9.489, 9.023, 22.658], [5.989, 3.777, 22.662], [1.52, 0.794, 14.884], [4.237, 6.627, 20.648], [4.378, 4.908, 17.213], [2.6, 5.432, 15.292], [5.755, 2.436, 18.545], [7.548, 5.662, 16.779], [4.238, 4.1, 20.848], [4.238, 7.877, 22.235], [9.526, 5.162, 14.127], [1.91, 2.618, 15.613], [7.739, 2.63, 22.236], [4.036, 1.292, 18.527], [5.923, 1.46, 15.294], [4.239, 9.35, 20.849], [2.555, 5.801, 19.01], [5.841, 9.282, 17.321], [4.433, 6.505, 18.497], [9.49, 10.465, 21.136], [0.743, 9.351, 20.849], [2.489, 5.215, 21.135], [7.738, 4.102, 20.846], [5.941, 10.496, 18.989], [9.392, 5.572, 19.017], [0.88, 4.823, 17.234], [1.46, 7.921, 17.249], [6.03, 9.493, 15.093], [9.489, 1.333, 22.608], [0.738, 6.626, 20.651], [6.296, 3.44, 15.63], [2.677, 9.822, 15.209], [7.677, 9.266, 13.014], [6.011, 8.042, 13.773], [2.485, 4.102, 16.74], [8.163, 3.061, 17.892], [7.72, 8.517, 17.054], [8.317, 9.574, 15.321], [7.537, 7.279, 14.658], [1.164, 5.543, 13.778], [6.31, 5.857, 13.082], [4.445, 7.44, 14.472], [2.94, 2.833, 18.105]]}, "structure_after_r2SCAN": {"cell_angstrom": [10.5, 10.5, 28.0], "elements": "O O O O Si O O Si O O O Si O O Si O O Si O O O O O O O O O O Si O Si O Si O O Si O Si O O O O Si O Si O O Si O O Si Si Si O O Si O O O O O Si Si O Si Si O Si Si Si O O O O O O O O O O Hf Hf Hf Hf Hf O Hf O O Hf Hf O O O O O O O O Hf O O O Hf Hf O Hf O O Hf Hf O Hf O O Hf O O O O O O Hf O O Hf Hf Hf O O Hf Hf Hf O Hf O O O O O O O O O O O Nb Nb O O Lu O Lu O O O", "tags": "010000101011000010001100101101100111011101101010101010001111111000110110212121212221211122121222221122121221111222212111122112112111222211111221111111111111", "positions_angstrom": [[1.927, 1.31, 7.729], [5.13, 8.405, 11.938], [3.949, 4.829, 5.958], [0.362, 1.265, 5.608], [1.901, 1.433, 6.096], [4.692, 8.739, 5.474], [7.558, 0.941, 14.059], [2.369, 4.428, 6.088], [1.173, 1.055, 12.773], [0.579, 6.617, 7.532], [7.7, 3.477, 13.421], [5.424, 5.063, 11.819], [9.398, 4.539, 7.309], [5.057, 4.369, 8.159], [8.849, 8.543, 6.154], [2.846, 0.21, 5.582], [0.168, 9.05, 11.953], [0.757, 1.27, 8.846], [10.086, 7.746, 5.432], [2.122, 8.178, 5.953], [8.786, 9.4, 10.043], [8.752, 4.752, 11.446], [7.41, 8.107, 5.521], [7.438, 3.297, 8.534], [5.349, 2.418, 9.747], [5.612, 6.641, 6.768], [4.668, 7.856, 9.487], [2.561, 7.977, 11.178], [5.364, 5.053, 6.728], [-0.024, 3.311, 12.552], [3.85, 2.503, 12.654], [6.166, 9.104, 7.592], [8.04, 3.655, 7.057], [2.413, 3.266, 12.35], [0.118, 4.939, 9.608], [9.308, 8.097, 9.254], [9.86, 1.13, 8.041], [9.942, 10.118, 10.956], [3.906, 1.319, 11.528], [0.977, 2.351, 10.165], [2.357, 2.89, 5.534], [8.681, 6.746, 9.898], [9.049, 4.013, 12.842], [6.804, 4.389, 6.247], [1.116, 2.374, 11.825], [1.598, 4.3, 7.544], [9.109, 0.712, 11.819], [5.981, 8.136, 6.284], [6.513, 0.972, 11.646], [1.528, 5.65, 5.333], [5.257, 1.132, 10.673], [9.491, 1.085, 6.454], [6.06, 3.743, 9.259], [8.904, 10.156, 6.002], [3.611, 9.394, 7.78], [0.962, 7.053, 6.014], [4.16, 1.782, 14.048], [0.338, 6.389, 11.665], [0.396, 7.931, 9.657], [0.616, 0.02, 9.89], [6.286, 4.768, 10.477], [7.672, 0.339, 12.555], [4.13, 7.575, 10.991], [8.875, 8.168, 7.728], [4.966, 9.235, 8.671], [0.256, 5.11, 8.047], [4.171, 5.992, 11.353], [9.687, 5.733, 10.649], [3.306, 9.262, 6.18], [0.974, 7.867, 11.199], [5.192, 10.402, 9.682], [8.444, 2.309, 6.234], [2.348, 6.501, 22.41], [2.21, 10.387, 18.634], [2.343, 1.252, 22.413], [6.018, 5.341, 18.873], [5.845, 8.941, 22.469], [4.928, 3.657, 12.401], [4.092, 1.291, 20.459], [5.917, 7.76, 18.598], [9.346, 5.13, 20.939], [4.096, 2.544, 22.043], [0.597, 7.793, 22.041], [0.398, 9.632, 17.878], [7.594, 7.794, 22.041], [9.698, 7.98, 18.361], [0.501, 6.342, 18.307], [9.328, 0.134, 18.705], [7.595, 1.294, 20.458], [0.596, 2.543, 22.042], [7.596, 1.255, 18.368], [2.346, 8.941, 22.473], [-0.051, 10.364, 15.936], [0.597, 4.015, 20.653], [0.592, 1.292, 20.457], [2.346, 3.692, 22.471], [9.344, 6.498, 22.411], [7.593, 6.543, 20.456], [1.306, 7.355, 13.961], [2.61, 7.806, 15.363], [5.844, 6.5, 22.411], [9.346, 3.689, 22.464], [4.068, 7.916, 16.953], [2.348, 10.38, 20.944], [7.792, 6.928, 18.306], [5.845, 1.251, 22.413], [5.845, 5.13, 20.94], [4.556, 0.555, 16.559], [7.183, 0.472, 16.54], [6.346, 3.961, 17.447], [7.384, 5.186, 14.656], [7.595, 9.266, 20.653], [5.846, 10.38, 20.943], [9.346, 8.938, 22.464], [5.846, 3.692, 22.468], [1.428, 0.772, 14.778], [4.093, 6.541, 20.454], [4.286, 4.822, 17.066], [2.578, 5.392, 15.198], [5.636, 2.363, 18.349], [7.422, 5.622, 16.626], [4.095, 4.014, 20.654], [4.095, 7.792, 22.041], [9.42, 5.124, 14.028], [1.823, 2.608, 15.474], [7.596, 2.544, 22.042], [3.909, 1.223, 18.351], [5.836, 1.407, 15.181], [4.096, 9.264, 20.654], [2.408, 5.654, 18.752], [5.711, 9.209, 17.162], [4.31, 6.427, 18.322], [9.347, 10.379, 20.941], [0.599, 9.266, 20.654], [2.346, 5.129, 20.941], [7.595, 4.016, 20.652], [5.802, 10.423, 18.813], [9.254, 5.5, 18.819], [0.695, 4.819, 16.948], [1.325, 7.865, 17.055], [5.929, 9.468, 14.933], [9.346, 1.247, 22.414], [0.594, 6.54, 20.456], [6.195, 3.387, 15.484], [2.557, 9.769, 15.021], [7.622, 9.261, 12.886], [5.954, 8.021, 13.656], [2.372, 4.088, 16.66], [8.067, 2.986, 17.731], [7.588, 8.46, 16.902], [8.259, 9.527, 15.212], [7.496, 7.257, 14.515], [1.107, 5.376, 13.729], [6.219, 5.839, 12.998], [4.388, 7.403, 14.348], [2.797, 2.768, 17.976]]}, "run_times": ["melt and quench of 2 cells with the learned potential PET-MAD, 64 runs (156 atoms): 2,317 to 8,830 s each on 4 vCPUs (AMD EPYC, Intel Xeon).", "r²SCAN relaxation, 128 runs (156 atoms): 82 to 700 s each on 16 vCPUs (AMD EPYC, Intel Xeon).", "HSE06 single point, 4 runs (156 atoms): 394 to 645 s each on 16 vCPUs (AMD EPYC, Intel Xeon)."]}